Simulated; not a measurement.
{"formula": "ScMgAu2Si2", "space_group": "P-6m2", "property": "surface energy and work function", "of": {"face": "(1 0 -1 1)", "terminations": ["Au, with Si at 1.34 Å beneath it as cut", "Sc, with Si at 0.43 Å beneath it as cut"]}, "method": {"name": "r²SCAN on a slab", "program": "dft", "known_error": "In our r²SCAN tests, work functions were 0.2 eV too low on average and up to 0.7 (37 faces of 16 crystals), and five elements' mean surface energies within 21% of measurement; compounds' are untested."}, "notes": ["The surface stress is rough: in our test on one face of a metal, it went from 0.8 to 1.9 N/m with the mesh and the thickness.", "The cut breaks 12.2 Sc–Au (3.11 Å), 9.2 Mg–Au (2.84 Å), 9.2 Mg–Si (3.19 Å), 6.1 Au–Si (2.49 Å), 6.1 Sc–Si (2.78 Å), 3.1 Au–Au (2.99 Å) and 3.1 Sc–Mg (3.45 Å) bonds per nm², for the two new faces together.", "The slab's two sides differ, so its energy and stress are their means, and any pair of numbers is in the order of the terminations.", "The slab is bare and stoichiometric. A learned potential (PET-OMat) chose its cut and starting positions, from which r²SCAN relaxed it, with its middle held. A reconstruction may have been missed, and no other thickness was tried.", "The values leave out spin–orbit coupling."], "structure": {"cell": {"a": 4.189, "c": 6.906}, "sites": [["Sc", "1a", 0, 0, 0], ["Mg", "1b", 0, 0, 0.5], ["Au", "2h", "1/3", "2/3", 0.2832], ["Si", "2i", "2/3", "1/3", 0.1978]], "relaxed_in": "r²SCAN", "starting_structure": "a calculated one, made by putting other elements into a structure from the Materials Project or the Crystallography Open Database and relaxing it with the learned potential PET-OMat", "slab": {"atoms": 30, "thickness_A": 16.1, "surface_cell": {"a": 4.19, "b": 8.08, "gamma": 75.0}}}, "values": {"mean_surface_energy_J_per_m2": 1.31, "work_function_eV": [4.04, 3.36], "mean_tensile_surface_stress_averaged_over_directions_N_per_m": 0.0, "outer_atoms_move_out_from_slab_middle_A": [{"Au": -0.24}, {"Sc": -0.2}]}, "ground_state": {"method": "r²SCAN", "program": "dft", "energy_above_hull_meV_per_atom": 0, "magnetic_order": "none"}, "notes_on_the_results": {"notes": ["Another cut of this face gives 1.31 J/m², as the mean of its two sides."]}, "run_times": {"this_property": ["The learned potential PET-OMat, first guess at the structure, which DFT may not use (6 atoms): 8 s on 4 vCPUs (Intel Xeon).", "The learned potential PET-OMat, screening and relaxations of candidate slabs, 3 runs (at most 112 atoms): from 60 s (1 face) to 2.5 min (12 faces) on 16 vCPUs, summing to 4.5 min.", "r²SCAN relaxation in a fixed cell, 6 runs (cell with vacuum): from 14 s (12 atoms, 81 k-points, 5 steps) to 2.8 min (60 atoms, 25 k-points, 7 steps) on 16 vCPUs, summing to 6.7 min.", "r²SCAN single point, 4 runs: from 12 s (6 atoms, 1,690 k-points) to 69 s (6 atoms, 1,911 k-points) on 4 vCPUs (AMD EPYC), summing to 2.4 min.", "r²SCAN single point, 7 runs: from 19 s (12 atoms, 1,040 k-points) to 4.5 min (60 atoms, 49 k-points, cell with vacuum) on 16 vCPUs, summing to 10 min.", "Together these used 5.9 vCPU-hours.", "These runs were for 6 cuts of its faces together."]}}